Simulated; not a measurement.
{"formula": "TlFePaO5", "space_group": "P-1", "property": "Bader charges", "method": {"name": "r²SCAN+U (U = 2.5 eV on Fe), with Bader's analysis of the density", "program": "our DFT code", "known_error": "In our tests on over 100 crystals, our DFT code's and VASP's mean charges of an element differed by 0.01 e in the median, and by about 0.3 e at most, in perchlorates, where our DFT code's match a calculation with all the electrons."}, "notes": ["A Bader charge is not an oxidation state: in a salt it's usually smaller, and in an alloy it also counts how the atoms share the space.", "Our own script averages the atoms' charges, and gives any maximum of the density on a bond between two like atoms of a non-metal or metalloid to those atoms.", "The values leave out spin–orbit coupling.", "The remaining notes are on the crystal's structure and ground state.", "Few compounds of Pa have been made, so a missing competing phase is likelier than usual.", "In our tests on oxides, the gap in r²SCAN with a U missed measured ones by 0.5 eV on average, and was about as often too wide as too narrow.", "r²SCAN+U can choose the wrong magnetic order, or give one to a crystal that really has none."], "structure": {"cell": {"a": 6.017, "b": 6.166, "c": 8.052, "alpha": 106.06, "beta": 102.18, "gamma": 109.03}, "sites": [["Tl", "2i", 0.3361, 0.677, 0.2881], ["Fe", "2i", 0.3136, 0.6893, 0.7424], ["Pa", "1a", 0, 0, 0], ["Pa", "1b", 0, 0, 0.5], ["O", "2i", 0.046, 0.6704, 0.8302], ["O", "2i", 0.0652, 0.9059, 0.2454], ["O", "2i", 0.2749, 0.3779, 0.5912], ["O", "2i", 0.3085, 0.8829, 0.5947], ["O", "2i", 0.384, 0.1979, 0.0744]], "relaxed_in": "r²SCAN+U (U = 2.5 eV on Fe)", "starting_structure": "a calculated one from the Alexandria database"}, "values": {"mean_charges_e": {"Tl": 1.15, "Fe": 1.85, "Pa": 2.99, "O": -1.2}, "mean_basin_volumes_Å3": {"Tl": 23.6, "Fe": 9.9, "Pa": 15.8, "O": 15.7}}, "ground_state": {"method": "r²SCAN+U", "program": "our DFT code", "energy_above_hull_meV_per_atom": 165, "magnetic_order": "antiferromagnetic"}, "notes_on_the_results": {"notes": ["The remaining notes are on the crystal's structure and ground state.", "The crystal's relaxation began in space group C2/c with 16 atoms in the primitive cell, and didn't keep that symmetry."]}, "run_times": {"this_property": ["Our DFT code, r²SCAN+U single point with Bader charges (32 atoms, 96 k-points, spin-polarised): 3.2 min on 16 vCPUs (Intel Xeon)."]}}